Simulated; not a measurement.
{"formula": "KPdZrF7", "space_group": "Pnna", "property": "band gap", "method": {"name": "HSE06, without phonons or spin–orbit coupling", "program": "dft", "known_error": "In our one test on a magnet of a 4d or 5d metal HSE06's gap was about 2 eV wider than the measured one, and in 44 magnetic insulators of 3d metals it missed by 0.7 eV on average."}, "notes": ["Whether the gap is direct is judged in the zone of the magnetic cell, which is twice as large as the crystal's primitive cell and folds its bands.", "Excitations within a partly filled d shell can absorb light far below this gap.", "The remaining notes are on the crystal's structure and ground state.", "r²SCAN can choose the wrong magnetic order, or give one to a crystal that really has none."], "values": {"band_gap_eV": 4.05, "gap_type": "direct", "least_direct_gap_eV": 4.05}, "structure": {"cell": {"a": 11.458, "b": 7.946, "c": 6.34}, "sites": [["K", "4c", 0.25, 0, 0.228], ["Pd", "4d", 0.5983, 0.25, 0.25], ["Zr", "4d", 0.9069, 0.25, 0.25], ["F", "4d", 0.0814, 0.25, 0.25], ["F", "8e", 0.0467, 0.6729, 0.0534], ["F", "8e", 0.1064, 0.511, 0.6374], ["F", "8e", 0.2459, 0.7024, 0.9344]], "relaxed_in": "r²SCAN", "starting_structure": "a calculated one from the Materials Project"}, "ground_state": {"method": "r²SCAN", "program": "dft", "energy_above_hull_meV_per_atom": 20, "band_gap_eV": 2.25, "magnetic_order": "antiferromagnetic"}, "run_times": {"this_property": ["HSE06 single point with band energies (80 atoms, 4 k-points, bands at 1 k-point, spin-polarised): 74 s on 32 vCPUs (AMD EPYC)."]}}